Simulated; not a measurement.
{"formula": "RbMgInBr6", "space_group": "P-31c", "property": "electric field gradients and quadrupole couplings", "method": {"name": "r²SCAN+rVV10", "program": "dft", "known_error": "In our tests on 74 crystals, 83 quadrupole couplings of various elements lay typically 10% from the measured ones, and within 25% four times in five, though small ones can be far off."}, "notes": ["The gradients are for atoms at rest. Vzz is the tensor's principal value of largest size. A coupling is the size of eQVzz/h, for the isotope's tabulated quadrupole moment Q (Stone, IAEA, INDC(NDS)-0833, 2021).", "Spin–orbit coupling is left out, which can move the gradients at and beside In. In our tests it moved some heavy elements' by next to nothing, and Bi's in Bi₂Se₃ by over half.", "The remaining notes are on the crystal's structure and ground state.", "The gap of a halide in r²SCAN+rVV10 is typically 25 to 35% too narrow, by our tests."], "caution": "Some of these results are doubtful; see the notes after them.", "structure": {"cell": {"a": 6.895, "c": 15.059}, "sites": [["Rb", "2b", 0, 0, 0], ["Mg", "2c", "1/3", "2/3", 0.25], ["In", "2d", "2/3", "1/3", 0.25], ["Br", "12i", 0.0019, 0.3686, 0.1475]], "relaxed_in": "r²SCAN+rVV10", "starting_structure": "a calculated one from the Alexandria database"}, "values": {"sites": {"Rb": {"Vzz_1e21_V_per_m2": -2.57, "asymmetry": 0.0, "isotope": "87Rb", "quadrupole_coupling_size_MHz": 8.3, "highest_NQR_line_MHz": 4.15}, "Mg": {"Vzz_1e21_V_per_m2": -0.008, "asymmetry": 0.0, "isotope": "25Mg", "quadrupole_coupling_size_MHz": 0.038, "highest_NQR_line_MHz": 0.011}, "In": {"Vzz_1e21_V_per_m2": -0.148, "asymmetry": 0.0, "isotope": "115In", "quadrupole_coupling_size_MHz": 2.76, "highest_NQR_line_MHz": 0.46}, "Br": {"Vzz_1e21_V_per_m2": 21.1, "asymmetry": 0.84, "Vzz_axis": "towards a neighbouring In", "isotope": "79Br", "quadrupole_coupling_size_MHz": 157, "highest_NQR_line_MHz": 87.4}}}, "ground_state": {"method": "r²SCAN+rVV10", "program": "dft", "energy_above_hull_meV_per_atom": 25, "magnetic_order": "none"}, "notes_on_the_results": {"notes": ["By Löwdin's projections, Br's p orbital along the axis of Vzz holds 1.69 electrons, and the two across it 1.92 each on average. These counts move charge from anions to cations, so they compare only between sites with like neighbours, and to about 0.03 electron. In our tests such counts followed large changes of a gradient, but not always those of about 10%.", "Where the asymmetry is near 1, Vzz's sign and axis say little."]}, "run_times": {"this_property": ["r²SCAN+rVV10 single point with electric field gradients (18 atoms, 75 k-points): 10 s on 16 vCPUs (Intel Xeon).", "r²SCAN+rVV10 single point (18 atoms, 75 k-points): 19 s on 16 vCPUs (Intel Xeon).", "Together these used 7.7 vCPU-minutes."]}}